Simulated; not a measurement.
{"fragment": "Al(CH3CH(CH2)CH3)3", "formula": "AlC12H27", "covered_by": "(Cp)*, 5 in the cell, or 3.0 a nm²", "abbreviations": {"CH3CH(CH2)CH3": "isobutyl, C4H9", "Cp": "cyclopentadienyl, C5H5"}, "face": "NiAl(110)", "about": "Part of a network of reactions for the thermal atomic layer deposition of NiAl on itself. The slab was cut from the crystal at rev-vdW-DF2's lattice (a = 2.881 Å), and is 6.2 Å thick, with its lowest 50% of atoms held and Al and Ni outermost. In rev-vdW-DF2 it had the lowest surface energy of 8 endings of 5 low-index faces that aren't polar, each in its smallest cell, at chemical potentials midway between those of the film's equilibria with its two neighbouring solids. In rev-vdW-DF2's tests of this slab with Cl, CO and an adatom, a finer k-mesh than the energies' moved an energy of adsorption by up to 0.02 eV (1.2%), a wider cell (where the site was the same) by 0.01 eV (1.1%), and more held layers by 0.04 eV (2.9%), where the percentages are of those energies' mean size.", "method": "Plane-wave PAW DFT in our DFT code. rev-vdW-DF2 made the structures and vibrations, from starts that learned potentials proposed, and r²SCAN+rVV10, optB88-vdW and RPBE are single points on those structures. optB88-vdW is close kin to rev-vdW-DF2, so their agreement shows little. RPBE has no dispersion, so it binds large fragments too weakly, to the slab and to each other. A star marks what is adsorbed. Energies are electronic, with no zero-point energy unless they say so. PET-MAD ran with D3 dispersion. The slab is Al56Ni56, with its lowest 56 atoms held, in a cell of 1.64 nm² by 27.5 Å, with a dipole correction. Its k-mesh is 2×2 shifted for structures and 3×3 for energies, which are extrapolated from a Gaussian smearing of 0.2 eV. Each energy had a search for lower electronic states. rev-vdW-DF2's also tested for a magnet, and the other methods have spin only where it found one. In a bond or a structure the slab's atoms are marked (s) and the layer's (l), and z is from the slab's highest atom under the layer alone. Atoms count as bonded within 1.22 times the sum of their covalent radii plus 0.1 Å, and hollows of different stacking aren't told apart. Wavenumbers are with the slab held still, so by the reduced mass the stretch of a bond to one of its atoms is too low, by up to about half where that atom is much the lighter. The layer is held still too, so the stretch of a heavy atom's bond to one of its light atoms can be several times too low. The layer's copies are spectators, and whatever the equation names is added to them. Every structure has that same count, which stay whole on the slab but are arranged anew, and its energy is taken against the layer alone, as its own search arranged it, which needn't be the lowest way. What is added can squeeze the spectators into the rest of a small cell, which can cost more than on a wide face at this coverage. Only a metal atom that is added, bare or in a complex, may bond to spectators, and not if one of its ligands is their like. Any other bond to one counts as another species, and so as another step. Whether such a layer would form, or last at a process's temperature, isn't tested here.", "the_layer_alone_in_rev-vdW-DF2": {"copies_by_their_bonds": {"C to 1 Al; C to 1 Al and 1 Ni (×2); C to 1 Ni (×2)": 1, "C to 1 Al; C to 1 Al and 1 Ni; C to 1 Ni (×3)": 1, "C to 1 Ni": 1, "C to 1 Al (×2); C to 1 Ni": 1, "C to 1 Al; C to 1 Ni": 1}}, "known_errors": ["Against 9 binding energies of H, O and small molecules on Ru, Rh and Ir, derived from measurements, the mean absolute error was 0.33 eV (29% of the mean size) in rev-vdW-DF2, 0.49 (43%) in r²SCAN+rVV10, 0.33 (29%) in optB88-vdW and 0.29 (25%) in RPBE. In rev-vdW-DF2, all of them were too strong. RPBE's error is mostly that of NH₃ and two alkanes, which it binds too weakly or not at all. In rev-vdW-DF2, 7 differences between them of over 0.2 eV (0.61 on average) were 25% off, and 100% had the right sign. So rev-vdW-DF2 missed our pass mark (0.2 eV and 25%, with differences under 50% off and 85% right in sign). Trends between faces are barely tested. No measured case had a halogen, a precursor or a large ligand, or was on Mo or a compound.", "In all 26 whole reactions that were checked against tabulated enthalpies (of metal halides, carbonyls and RuO₄), all four methods put the way from the gaseous precursor to the film too far uphill, by a mean 1.6 to 1.9 eV a molecule (47% to 57% of the mean size). Their spread doesn't show this error, and how it's shared among the steps is unknown.", "That check is of clean faces. Among spectators only two values were checked, water's binding among O on Ru and CO's barrier to burning among O on Rh (with 0.44 of a layer, against the measured 0.5), and the mean absolute error was 0.18 eV (20% of the mean size) in rev-vdW-DF2, 0.33 (37%) in r²SCAN+rVV10, 0.18 (21%) in optB88-vdW and 0.27 (30%) in RPBE. These are too few for a pass.", "A lower arrangement may exist. A fragment that is no step's reactant has seldom had such a start.", "Of 161 random states and tops on covered faces, a search twice as long from another seed found one lower by over 0.1 eV for 29 (18%), by 1.12 eV at most, and only a higher one for 25. It found one for 1 of the 2 that had none.", "In 14 random cases with no spin in the narrower cells, VASP's r²SCAN+rVV10 gave the saddles' heights over their two ends within 0.008 eV of this program's on average (1.0% of their mean size), and 0.04 eV at worst."], "search": "The learned potential PET-MAD relaxed 56 starts, and then 72 changes to the lowest. The starts brought the free molecule down onto the layer or into a hole in it, or took its poses from the clean face, so a lower form may lie behind a barrier. One more had DFT's state on the clean face, held while the spectators settled. Some were set aside, as a spectator rose out of contact with the slab (17 starts); it broke up (2 starts). Another learned potential relaxed the lowest again. DFT relaxed 5 of the proposed structures.", "reaction": "Al(CH3CH(CH2)CH3)3(g) → Al(CH3CH(CH2)CH3)3*", "its_energy_eV": {"covered": {"rev-vdW-DF2": -1.06, "r²SCAN+rVV10": -1.15, "optB88-vdW": -1.4, "RPBE": 0.47, "range": "1.87 eV, 183% of their mean size (0.34 eV without RPBE)", "signs": "differ, but only by RPBE's"}, "clean": {"rev-vdW-DF2": -1.25, "r²SCAN+rVV10": -1.38, "optB88-vdW": -1.36, "RPBE": 0.62}}, "rise_from_the_clean_face_eV": {"rev-vdW-DF2": 0.18, "r²SCAN+rVV10": 0.23, "optB88-vdW": -0.03, "RPBE": -0.15, "range": "0.38 eV, 258% of their mean size (0.26 eV without RPBE)", "signs": "differ, but only by RPBE's"}, "in_rev-vdW-DF2": {"bonded": "it lies clear of the slab", "bonded_on_the_clean_face": "Al to 2 Al and 2 Ni; C to 1 Al", "bonds_to_the_slab_Å": "none, and the nearest contact is 4.09 Å", "own_bonds_Å": {"Al1–C2": 2.0, "C2–C5": 1.54, "C5–C7": 1.53, "C5–C11": 1.53, "Al1–C15": 2.0, "C15–C18": 1.54, "C18–C20": 1.53, "C18–C24": 1.53, "Al1–C28": 2.0, "C28–C31": 1.54, "C31–C33": 1.53, "C31–C37": 1.53}, "bader_charge_e": -0.02, "bader_charges_e": {"Al1": 2.23, "C2": -0.64, "C5": 0.09, "C7": 0.02, "C11": 0.02, "C15": -0.65, "C18": 0.09, "C20": 0.03, "C24": 0.02, "C28": -0.65, "C31": 0.09, "C33": 0.02, "C37": 0.02}, "work_function_eV": {"the_layer_alone": 3.87, "with_it": 4.34}, "wavenumbers_cm-1": "24 34 39 42 51 57 71 74 80 81 91 103 122 131 151 169 195 236 241 253 255 260 274 290 302 337 346 371 383 389 406 411 426 564 588 610 637 665 682 802 807 811 893 896 897 927 928 930 935 936 939 993 999 1002 1037 1050 1059 1141 1142 1147 1152 1162 1165 1188 1190 1192 1292 1293 1304 1305 1306 1309 1340 1340 1342 1360 1361 1364 1388 1392 1396 1426 1428 1431 1435 1436 1439 1446 1447 1448 1451 1452 1458 2837 2864 2871 2882 2886 2895 2900 2902 2910 2911 2915 2920 2922 2929 2930 2967 2972 2975 2982 2982 2983 2984 2994 2995 2995 2999 3014", "to_the_nearest_spectators_Å": ["H35–H(l) 2.28", "H32–H(l) 2.29", "H3–H(l) 2.32"], "structure_Å": "Al1 0.00 0.00 5.21; C2 -1.31 -1.38 4.58; H3 -2.10 -0.82 4.05; H4 -0.86 -2.05 3.82; C5 -1.98 -2.25 5.67; H6 -2.35 -1.59 6.47; C7 -0.98 -3.23 6.30; H8 -0.60 -3.93 5.54; H9 -1.46 -3.83 7.09; H10 -0.12 -2.71 6.74; C11 -3.19 -3.01 5.12; H12 -3.94 -2.32 4.69; H13 -2.88 -3.71 4.32; H14 -3.69 -3.61 5.90; C15 -0.69 1.40 6.46; H16 -0.13 1.21 7.40; H17 -0.32 2.40 6.13; C18 -2.18 1.51 6.79; H19 -2.54 0.52 7.14; C20 -2.43 2.50 7.94; H21 -3.49 2.56 8.21; H22 -2.10 3.51 7.64; H23 -1.86 2.22 8.84; C24 -3.03 1.90 5.58; H25 -2.73 2.90 5.21; H26 -4.10 1.95 5.84; H27 -2.91 1.19 4.75; C28 1.95 -0.34 5.53; H29 2.03 -0.73 6.57; H30 2.40 0.67 5.60; C31 2.82 -1.23 4.63; H32 2.60 -1.00 3.56; C33 2.51 -2.71 4.85; H34 1.46 -2.94 4.63; H35 3.15 -3.36 4.24; H36 2.68 -2.97 5.91; C37 4.31 -0.96 4.85; H38 4.94 -1.59 4.19; H39 4.57 0.09 4.65; H40 4.59 -1.18 5.89; H(l) 2.70 -4.10 2.14; H(l) 3.21 0.75 2.21; H(l) -2.97 -1.86 2.17"}, "notes": ["Al(CH3CH(CH2)CH3)3* is bound differently on the clean face (Al to 2 Al and 2 Ni; C to 1 Al), so the two faces' values are of unlike states."], "doubts": ["Some of these results are doubtful; see the notes after them."], "notes_on_the_results": {"doubts": ["On PET-MAD 7 of 56 starts of Al(CH3CH(CH2)CH3)3* broke up, so it may split where it reaches the slab, as most of those starts put it in a ready hole in the layer. Its state is only the lowest that stayed whole.", "In rev-vdW-DF2 3 of 5 starts of Al(CH3CH(CH2)CH3)3* on the clean face didn't stay as they were. The lowest of those became Al(CH3CH(CH2)CH3)2* + CH3CH(CH2)CH3*, 0.05 eV below the given state, which may be short-lived."]}, "run_times": ["a search for a fragment's layers with the learned potential PET-MAD (212 atoms): 7,617 s on 16 vCPUs (AMD EPYC).", "anneals by molecular dynamics, and relaxations with a learned potential, and not DFT (162 atoms): 103 s on one shared H100.", "relaxations with a learned potential, and not DFT, 2 runs (162 to 202 atoms): 2 to 6 s each on one shared H100.", "rev-vdW-DF2 relaxation of a slab in our DFT code, 9 runs (162 to 202 atoms): 268 to 856 s each on 16 vCPUs (AMD EPYC, Intel Xeon).", "rev-vdW-DF2 single point on a slab in our DFT code, with a search for lower electronic states, 3 runs (162 atoms): 44 to 792 s each on 16 vCPUs (AMD EPYC).", "a search for a fragment's poses with the learned potential PET-MAD (152 atoms): 2,747 s on 16 vCPUs (AMD EPYC).", "a search for a fragment's poses among spectators with the learned potential PET-MAD (202 atoms): 3,104 s on 16 vCPUs (AMD EPYC).", "a search for spectators' places around a held fragment with the learned potential PET-MAD (202 atoms): 1,083 s on 16 vCPUs (Intel Xeon).", "r²SCAN+rVV10 single point on a slab in our DFT code, with a search for lower electronic states (162 atoms): 348 s on 16 vCPUs (AMD EPYC).", "optB88-vdW single point on a slab in our DFT code, with a search for lower electronic states (162 atoms): 120 s on 16 vCPUs (AMD EPYC).", "RPBE single point on a slab in our DFT code, with a search for lower electronic states (162 atoms): 85 s on 16 vCPUs (AMD EPYC).", "rev-vdW-DF2 single point on a slab in our DFT code, with a search for lower electronic states, 2 runs (202 atoms): 258 to 468 s each on 32 vCPUs (AMD EPYC).", "rev-vdW-DF2 force constants of an adsorbate by finite differences in our DFT code, 7 runs (202 atoms): 931 to 4,788 s each on 16 vCPUs (AMD EPYC, Intel Xeon).", "r²SCAN+rVV10 single point on a slab in our DFT code, with a search for lower electronic states, 2 runs (202 atoms): 286 to 314 s each on 32 vCPUs (AMD EPYC).", "optB88-vdW single point on a slab in our DFT code, with a search for lower electronic states, 2 runs (202 atoms): 75 to 84 s each on 32 vCPUs (AMD EPYC).", "RPBE single point on a slab in our DFT code, with a search for lower electronic states, 2 runs (202 atoms): 45 to 85 s each on 32 vCPUs (AMD EPYC, Intel Xeon).", "rev-vdW-DF2 relaxation with a molecule's height held in our DFT code, with the learned potential PET-MAD choosing the steps (202 atoms): 393 s on 16 vCPUs (AMD EPYC)."]}